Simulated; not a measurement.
{"formula": "RbLaTiO4", "space_group": "P4/nmm", "property": "band gap under pressure", "method": {"name": "r²SCAN, from cells of slightly less and more volume with the shape and atoms relaxed, at 0 K", "program": "dft", "known_error": "In our tests of r²SCAN on nine mostly stiff crystals without moments, the gap's dE/d ln V was on average 1.0 eV from the measured one and its dE/dP 7 meV per GPa, though a soft crystal's error per GPa can be many times that."}, "notes": ["The remaining notes are on the crystal's structure and ground state.", "The gap in r²SCAN is typically 20 to 30% too narrow, by our tests."], "structure": {"origin_choice": 2, "cell": {"a": 3.877, "c": 13.817}, "sites": [["Rb", "2c", 0.25, 0.25, 0.0942], ["La", "2c", 0.25, 0.25, 0.3978], ["Ti", "2c", 0.25, 0.25, 0.748], ["O", "2c", 0.25, 0.25, 0.5673], ["O", "2c", 0.25, 0.25, 0.8739], ["O", "4f", 0.75, 0.25, 0.2801]], "relaxed_in": "r²SCAN", "starting_structure": "a calculated one, made by putting other elements into a structure from the Materials Project or the Crystallography Open Database and relaxing it with the learned potential PET-OMat"}, "values": {"gap_slope_with_pressure_meV_per_GPa": 17.2, "gap_slope_with_log_volume_eV": -1.44, "least_direct_gap_slope_with_log_volume_eV": -1.63, "hydrostatic_bulk_modulus_GPa": 84.2}, "ground_state": {"method": "r²SCAN", "program": "dft", "energy_above_hull_meV_per_atom": 0, "band_gap_eV": 2.85, "magnetic_order": "none"}, "notes_on_the_results": {"notes": ["With 2% less and more volume (steps of 0.02 in ln V), and the shape and atoms relaxed, the pressure changes by +1.92 and −1.45 GPa, which is a bulk modulus of 84.2 GPa. Each 1% of volume changes a by 0.20% and c by 0.59%.", "The r²SCAN gap changes by +31 meV when squeezed and by −27 meV when stretched, so dE/d ln V is −1.44 eV and dE/dP is 17.2 meV per GPa.", "The least direct gap changes by +36 meV when squeezed and by −29 meV when stretched, so its dE/d ln V is −1.63 eV and its dE/dP is 19.3 meV per GPa."]}, "run_times": {"this_property": ["r²SCAN relaxation in a fixed cell, 7 runs (14 atoms, 196 k-points): from 8 s (2 steps) to 17 s (4 steps) on 16 vCPUs (Intel Xeon), summing to 98 s.", "r²SCAN single point with band energies, 3 runs (14 atoms, 50 k-points, bands at 26 k-points): 6 to 8 s each on 4 vCPUs, summing to 20 s.", "Together these used 27 vCPU-minutes."]}}